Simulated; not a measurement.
{"formula": "Ag3AuZn4", "space_group": "I4/mmm", "property": "orbital make-up of the electronic states", "method": {"name": "r²SCAN, with Löwdin's projections of the states", "program": "our DFT code", "known_error": "In our tests on 61 crystals, our DFT code and VASP agreed within 0.05 eV on a centre and 1 point on a share nine times in ten, but another choice of orbitals often changes a share by 10 to 60% of itself, and typically moves a centre by 0.1 eV, or by 0.3 for an early metal's d and 0.7 for a metal's p."}, "notes": ["Our DFT code projects the states on free atoms' orbitals, made orthogonal by Löwdin's method, and our own script averages over energy, so counts and shares are approximate.", "A shell's centre is the mean energy of the middle 80% of its filled states, over all its element's atoms, and its marks are the means around their 10% and 90% points. Its count includes its share of the bonds, so a formally empty shell has one too.", "In our tests against measurement (in arXiv:1505.05245 and arXiv:2007.11150), r²SCAN put the d states of Zn and Cd 1.6 to 3.2 eV too high.", "Energies are from the Fermi level, and states are counted down to −12 eV, or −17 for Zn 3d. A shell may have gaps between its marks, so its centre is a mean and needn't be a level. Weight in a distant band can pull a mark far out, and the centre too.", "Densities of states are of both spins, and are converged to about 5%, except beside narrow peaks and in dips. Those at the Fermi level are averaged over about 0.1 eV, so beside a steep edge they take in its tail.", "These states are calculated without spin–orbit coupling, which would split Au 5d."], "caution": "Some of these results are doubtful; see the notes after them.", "values": {"filled_shells": {"Ag 4d": {"electrons_per_atom": 9.9, "centre_eV": -5.44, "lower_mark_eV": -7.0, "upper_mark_eV": -4.4}, "Au 5d": {"electrons_per_atom": 9.8, "centre_eV": -5.18, "lower_mark_eV": -7.2, "upper_mark_eV": -4.0}, "Zn 3d": {"electrons_per_atom": 10.0, "centre_eV": -7.89, "lower_mark_eV": -8.2, "upper_mark_eV": -7.0}}, "states_at_the_fermi_level_per_eV_per_atom": 0.22, "mean_states_per_eV_per_atom_in_ranges_from_the_fermi_level": {"−1.5 to 0 eV": 0.27, "−0.3 to 0 eV": 0.22, "0 to 0.3 eV": 0.24, "0 to 1.5 eV": 0.2}, "shares_at_the_fermi_level_percent": {"Ag 4d": 6, "Au 5d": 3, "Zn 3d": 1, "the rest": 91}, "states_at_the_fermi_level_per_eV_per_atom_of_its_element": {"Ag 4d": 0.033, "Au 5d": 0.051, "Zn 3d": 0.004}}, "structure": {"cell": {"a": 4.27, "c": 13.641}, "sites": [["Ag", "2a", 0, 0, 0], ["Ag", "4e", 0, 0, 0.2475], ["Au", "2b", 0, 0, 0.5], ["Zn", "8g", 0, 0.5, 0.124]], "relaxed_in": "r²SCAN", "starting_structure": "a calculated one from the Alexandria database"}, "ground_state": {"method": "r²SCAN", "program": "our DFT code", "energy_above_hull_meV_per_atom": 19, "magnetic_order": "none"}, "notes_on_the_results": {"notes": ["Within 1.5 eV of the Fermi level the density of states, per eV and atom and averaged over about 0.1 eV, is highest (0.29) at −1.40 eV. Within 1.5 eV of the Fermi level it is lowest (0.17) at +1.35 eV.", "The rest of the states lies in shells that aren't named, such as most elements' outer s, or in no orbital, as between the atoms. At the Fermi level it is so large that the named shells are a poor description. Most metals' empty p shells aren't projected on, so their neighbours' counts and shares take in part of that weight.", "The remaining notes are on the crystal's structure and ground state.", "Started from a learned potential's guess instead, DFT relaxes the crystal into another form, with space group I4/mmm and 15.51 Å³ per atom, which is 5 meV per atom lower, and which the energy above the hull doesn't count."]}, "run_times": {"this_property": ["Our DFT code, r²SCAN single point with density of states (8 atoms, 9×9×9 k-mesh, 16×16×16 k-mesh for the density of states): 16 s on 16 vCPUs (AMD EPYC)."]}}